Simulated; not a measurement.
{"formula": "Sr2ZrF8", "space_group": "C2/m", "property": "orbital make-up of the electronic states", "method": {"name": "r²SCAN, with Löwdin's projections of the states", "program": "our DFT code", "known_error": "In our tests on 61 crystals, our DFT code and VASP agreed within 0.05 eV on a centre and 1 point on a share nine times in ten, but another choice of orbitals often changes a share by 10 to 60% of itself, and typically moves a centre by 0.1 eV, or by 0.3 for an early metal's d and 0.7 for a metal's p."}, "notes": ["Our DFT code projects the states on free atoms' orbitals, made orthogonal by Löwdin's method, and our own script averages over energy, so counts and shares are approximate.", "A shell's centre is the mean energy of the middle 80% of its filled states, over all its element's atoms, and its marks are the means around their 10% and 90% points. Its count includes its share of the bonds, so a formally empty shell has one too.", "What a shell has below the lowest energy that is counted, as in the 2s bands of N, O and F, is left out, so its count can be short.", "Energies are from the valence-band top, and states are counted down to −12 eV. A shell may have gaps between its marks, so its centre is a mean and needn't be a level. Weight in a distant band can pull a mark far out, and the centre too.", "The shares of the highest filled and the lowest empty state are means over any states that are degenerate with them. Those within 0.3 eV can differ, since a flatter band nearby can outweigh that state.", "The rest of the states lies in shells that aren't named, such as most elements' outer s, or in no orbital, as between the atoms. Most metals' empty p shells aren't projected on, so their neighbours' counts and shares take in part of that weight.", "The empty d shell of Sr is projected on for the shares, and not for the counts.", "The d shell of Sr is wide enough to take in part of the neighbours' states, so its weight in the filled states can be too high.", "The remaining notes are on the crystal's structure and ground state.", "The gap of a halide in r²SCAN is typically 25 to 35% too narrow, by our tests."], "values": {"filled_shells": {"Zr 4d": {"electrons_per_atom": 1.4, "centre_eV": -3.18, "lower_mark_eV": -3.7, "upper_mark_eV": -1.7}, "F 2p": {"electrons_per_atom": 5.7, "centre_eV": -1.46, "lower_mark_eV": -3.3, "upper_mark_eV": -0.2}}, "shares_within_0.3_eV_of_the_valence_band_top_percent": {"F 2p": 97, "Sr 4d": 2, "the rest": 2}, "shares_within_0.3_eV_of_the_conduction_band_bottom_percent": {"Zr 4d": 85, "F 2p": 12, "Sr 4d": 1, "the rest": 2}, "shares_of_the_highest_filled_state_percent": {"F 2p": 99, "the rest": 1}, "shares_of_the_lowest_empty_state_percent": {"Zr 4d": 90, "F 2p": 8, "Sr 4d": 1}}, "structure": {"cell": {"a": 15.618, "b": 3.863, "c": 5.097, "beta": 106.52}, "sites": [["Sr", "4i", 0.3292, 0, 0.3217], ["Zr", "2a", 0, 0, 0], ["F", "4i", 0.0889, 0, 0.3816], ["F", "4i", 0.1209, 0, 0.9194], ["F", "4i", 0.2718, 0, 0.7425], ["F", "4i", 0.4844, 0, 0.2061]], "relaxed_in": "r²SCAN", "starting_structure": "a calculated one from the Alexandria database"}, "ground_state": {"method": "r²SCAN", "program": "our DFT code", "energy_above_hull_meV_per_atom": 66, "magnetic_order": "none"}, "repeats": [{"of": "the analysis of the shells", "report": ["Our own script projected VASP's r²SCAN states of our DFT code's structure on free atoms' orbitals, made orthogonal by Löwdin's method, so counts and shares are approximate.", "Filled states per atom, of the shells that this analysis covers, with their centre, and in brackets their mean energies around the 10% and the 90% mark: Zr 4d, 1.4 electrons at −3.18 eV (−3.72 to −1.75); F 2p, 5.7 electrons at −1.47 eV (−3.31 to −0.21).", "Energies are from the valence-band top, and states are counted down to −12 eV. A shell may have gaps between its marks, and a little weight in a distant band can pull either one far out."]}, {"of": "the analysis of the band edges", "report": ["Our own script projected VASP's r²SCAN states of our DFT code's structure on free atoms' orbitals, made orthogonal by Löwdin's method, so counts and shares are approximate.", "States within 0.3 eV of the valence-band top: 97% F 2p and 2% Sr 4d. The highest filled state itself is 99% F 2p.", "States within 0.3 eV of the conduction-band bottom: 85% Zr 4d, 12% F 2p and 1% Sr 4d. The lowest empty state itself is 90% Zr 4d, 8% F 2p and 1% Sr 4d.", "The analysis covers only Sr 4d, Zr 4d and F 2p, so any other shell, such as the s of Sr and Zr, counts among the other orbitals, however large its part."]}], "run_times": {"this_property": ["Our DFT code, r²SCAN single point with density of states, 2 runs (11 atoms, 245 k-points, 2,700-point k-mesh for the density of states): 20 to 27 s each on 16 vCPUs (AMD EPYC).", "Of these, the runs added for the analysis of the shells (methods run: r²SCAN) used 5.3 vCPU-minutes.", "Of these, the runs added for the analysis of the band edges (methods run: r²SCAN) used 7.2 vCPU-minutes.", "A calculation may also rest on runs that weren't added for it."]}}